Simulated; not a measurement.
{"formula": "CeScO2Se", "space_group": "P4mm", "property": "electric field gradients and quadrupole couplings", "method": {"name": "r²SCAN", "program": "dft", "known_error": "In our tests on 74 crystals, none a known magnet or with a U, 83 quadrupole couplings lay typically 10% from the measured ones, but small ones can be far off, and in four salts with nearly degenerate d orbitals Fe's Mössbauer splittings were mostly 1.6 to 3 times too large."}, "notes": ["The gradients are for atoms at rest. Vzz is the tensor's principal value of largest size. A coupling is the size of eQVzz/h, for the isotope's tabulated quadrupole moment Q (Stone, IAEA, INDC(NDS)-0833, 2021).", "Spin–orbit coupling is left out, which can move the gradients at and beside Ce. In our tests it moved some heavy elements' by next to nothing, and Bi's in Bi₂Se₃ by over half.", "The remaining notes are on the crystal's structure and ground state.", "r²SCAN leaves the 4f electron of trivalent Ce at the Fermi level, which can make an insulator a metal. A partly filled 4f shell has several states in r²SCAN, and a calculation can end in one that is up to 0.1 eV per atom above the lowest.", "Beside the open 4f shell of trivalent Ce, Eu or Yb, the gap in r²SCAN usually opens at the 4f levels, and was 4 to 8 times too narrow in our tests on five oxides.", "r²SCAN can choose the wrong magnetic order, or give one to a crystal that really has none."], "caution": "The crystal's structure or ground state is in some doubt; see the notes after the results.", "values": {"sites": {"Ce": {"Vzz_1e21_V_per_m2": null}, "Sc": {"Vzz_1e21_V_per_m2": 5.25, "asymmetry": 0.02, "Vzz_axis": "along c", "isotope": "45Sc", "quadrupole_coupling_size_MHz": 27.9, "highest_NQR_line_MHz": 5.99}, "O": {"Vzz_1e21_V_per_m2": -1.3, "asymmetry": 0.3, "isotope": "17O", "quadrupole_coupling_size_MHz": 0.804, "highest_NQR_line_MHz": 0.237}, "Se": {"Vzz_1e21_V_per_m2": 3.97, "asymmetry": 0.22}}}, "structure": {"cell": {"a": 3.972, "c": 6.062}, "sites": [["Ce", "1a", 0, 0, 0], ["Sc", "1b", 0.5, 0.5, 0.3299], ["O", "2c", 0.5, 0, 0.2243], ["Se", "1b", 0.5, 0.5, 0.7621]], "relaxed_in": "r²SCAN", "starting_structure": "a calculated one from the Alexandria database"}, "ground_state": {"method": "r²SCAN", "program": "dft", "energy_above_hull_meV_per_atom": 33, "magnetic_order": "antiferromagnetic", "kind_of_order_is_decided_in_this_method": false}, "notes_on_the_results": {"notes": ["In 10²¹ V/m², Vzz comes out as +7.01 (asymmetry 0.14) at Ce. That isn't given as a value, since the f shell may be partly filled, and this calculation can't be relied on for which of its orbitals are filled.", "The gradients are those of the magnetic state, whose order, uneven filling of the orbitals or slight distortion can give a site a gradient or an asymmetry that the structure's symmetry forbids. Where it makes a site's atoms differ, the largest is given. Vzz runs from −1.30 to −1.01 at O. An NQR line leaves out the hyperfine field of that order, which would split it.", "The remaining notes are on the crystal's structure and ground state.", "The magnetic order is undecided, since the states that were compared may fill their orbitals differently."]}, "run_times": {"this_property": ["r²SCAN single point with electric field gradients (10 atoms, 224 k-points, spin-polarised): 2.1 min on 4 vCPUs (Intel Xeon)."]}}